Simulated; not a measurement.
{"formula": "Ag2Ga2Se3S", "space_group": "C2", "property": "effective masses", "method": {"name": "r²SCAN without spin–orbit coupling or phonons, as the bare bands' conductivity masses, averaged over each edge's carriers at 300 K", "program": "The DFT code and BoltzTraP2 26.3.1", "known_error": "In our tests against HSE06 with spin–orbit coupling, r²SCAN's mean masses were 8% off for the electrons of 12 semiconductors and 13% off for the holes of nine, which were mostly too light."}, "notes": ["A carrier's mass is the harmonic mean over directions.", "The distance to the next band is the least at one k-point, among the states within 0.1 eV of the edge.", "The remaining notes are on the crystal's structure and ground state.", "r²SCAN puts Cu's and Ag's filled d levels too high, so such a compound's gap is typically 0.6 to 1.1 eV too narrow, and can close."], "structure": {"cell": {"a": 12.29, "b": 6.012, "c": 5.885, "beta": 118.44}, "sites": [["Ag", "4c", 0.1138, 0, 0.827], ["Ga", "4c", 0.1246, 0.4961, 0.3762], ["Se", "2a", 0, 0.7206, 0], ["Se", "4c", 0.2428, 0.2357, 0.2697], ["S", "2b", 0, 0.3004, 0.5]], "relaxed_in": "r²SCAN", "starting_structure": "a calculated one from the Materials Project"}, "values": {"electron_mass_mₑ": 0.14, "electron_masses_by_direction_mₑ": {"at 11° from a": 0.13, "at 11° from the normal to the ab plane": 0.14, "along b": 0.14}, "electron_density_of_states_mass_mₑ": 0.13, "effective_density_of_conduction_states_at_300_K_per_cm3": 1.2e+18, "conduction_bottom_at": "Γ", "distance_to_the_next_conduction_band_eV": 1.7, "hole_mass_mₑ": 0.68, "hole_masses_by_direction_mₑ": {"at 23° from the normal to the bc plane": 0.39, "along b": 0.94, "at 23° from c": 1.3}, "hole_density_of_states_mass_mₑ": 0.82, "effective_density_of_valence_states_at_300_K_per_cm3": 1.9e+19, "valence_top_at": "Γ", "distance_to_the_next_valence_band_eV": 0.19}, "ground_state": {"method": "r²SCAN", "program": "dft", "energy_above_hull_meV_per_atom": 2, "magnetic_order": "none"}, "run_times": {"this_property": ["r²SCAN single point with band energies (8 atoms, 60 k-points, bands at 85 k-points): 15 s on 4 vCPUs (AMD EPYC).", "r²SCAN single point with band energies, 4 runs (8 atoms, 60 k-points): from 18 s (bands at 258 k-points) to 22 s (bands at 320 k-points) on 16 vCPUs (AMD EPYC), summing to 77 s.", "BoltzTraP2, band interpolation and Boltzmann transport (8 atoms, 4 bands, 604 irreducible k-points): 7 s on 4 vCPUs (AMD EPYC).", "Together these used 22 vCPU-minutes."]}}